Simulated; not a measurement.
{"formula": "CuGaS2", "space_group": "I-42d", "property": "the gap and the moments in a hybrid functional", "method": {"name": "a hybrid functional, starting from the crystal as relaxed in r²SCAN", "program": "dft", "settings": {"hybrid": "r2SCAN0"}, "run_in": "r²SCAN0", "as_run": ["The DFT code calculated the crystal as relaxed in r²SCAN, with no atom moved, in r²SCAN0, which has 25% exact exchange at every range, with the rest of exchange and correlation from r²SCAN."], "in_general": "Bands and any moments are made self-consistent in the hybrid from the ground state's magnetic order, with atoms held and without spin–orbit coupling. The less a crystal screens, the more exact exchange it needs. In our tests against 125 nonmagnetic solids' measured gaps, HSE06 was mostly nearer where PBE0 gave under 5 eV, which averaged 0.5 too wide. PBE0 was nearer above. Beyond 6.5 eV both fell short. The DFT code gives the levels and the moments, and our own scripts find the band edges among them."}, "notes": ["The DFT code calculated the crystal as relaxed in r²SCAN, with no atom moved, in r²SCAN0, which has 25% exact exchange at every range, with the rest of exchange and correlation from r²SCAN."], "structure": {"cell": {"a": 5.319, "c": 10.513}, "sites": [["Cu", "4a", 0, 0, 0], ["Ga", "4b", 0, 0, 0.5], ["S", "8d", 0.2501, 0.25, 0.125]], "relaxed_in": "r²SCAN", "starting_structure": "a measured one from the Crystallography Open Database"}, "values": {"band_gap_by_r²SCAN0_in_eV": 3.1}, "notes_on_the_results": {"notes": ["Band gap (r²SCAN0): 3.10 eV, direct, at Γ. r²SCAN's own gap is 1.25 eV, and direct."]}, "run_times": {"this_calculation": ["r²SCAN0 single point with band energies (8 atoms, 5×5×5 k-mesh, bands at 2 k-points): 29 s on 16 vCPUs (AMD EPYC)."]}}